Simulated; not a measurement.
{"film": "amorphous Ga–Zn oxide (Ga:Zn = 2:1)", "defect": "one H in an oxygen vacancy", "method": "Plane-wave PAW DFT in VASP 6.6.1, with the potentials In_d, Ga_d_GW, Zn, O and H, at 450 eV, in a periodic amorphous cell of about 72 metal atoms, made self-consistent at the one k-point (¼, ¼, ¼). Each run begins with a rough one in PBEsol, which in a charged cell gives a BRMIX warning, as it starts from neutral atoms. Every run is a single point at a structure that r²SCAN relaxed in our DFT code, in a cell that a learned potential had quenched. A defect's structure is a minimum from a search about one site. It needn't be the lowest there, nor its charge the stable one. The cell has one defect for about 100 O, and a uniform background cancels any charge. Its O are matched to the perfect film's by the least movement, which also names any vacant site, and a distance from the defect is from the nearest of that site and its H. r²SCAN and LAK are meta-GGAs, and HSE06 is a screened hybrid. A hyperfine coupling, as ESR or ENDOR sees it, is between the cell's one unpaired electron and a nucleus, with the atoms at rest, scalar relativity and no spin–orbit coupling. It has an isotropic (Fermi contact) part and a dipolar one, and its principal values include both. The core's polarisation is included for O, and left out for the metals. The nuclear g-factors are 5.586 for ¹H, −0.758 for ¹⁷O, 1.231 for ¹¹⁵In, 1.344 for ⁶⁹Ga and 0.350 for ⁶⁷Zn, from PySCF's table. An atom's spin is that within its own sphere, so the atoms' spins add up to less than one, and H's small sphere holds only about 37% of a neutral H atom's. The spread is the share of the atoms over which the spin lies, by the participation ratio of their spins' sizes. The pattern's standard deviation is that in field of all the ESR lines together, resolved splittings included, from the couplings of all the cell's In, Ga and H, taken as those isotopes, over all directions, at a g of 2 and in a much greater field. It isn't one line's width, and where one nucleus gives most of it, ESR may see separate lines. In, Ga and Zn count as bonded to O within 2.65, 2.35 and 2.5 Å, and to H within 2.45, 2.2 and 2.25, and H to O within 1.3.", "film's_making": "The film is modelled by 8 cubic, periodic and stoichiometric cells of 168 atoms, with no surface and no hydrogen of their own. A learned potential cooled each from a melt, at 10 K/ps from 1,900 to 700 K, at no pressure. r²SCAN relaxed the cells to zero pressure, though a cube keeps a shear stress of about 1 GPa, and aged them: it put a vacancy (neutral, and +2) or a proton at each O, or a hydride beside each metal atom, relaxed, undid that and relaxed again, and kept any form that was over 0.04 eV lower with no O–O or metal–metal bond. A wider search can still find lower ones. A sputtered or ALD film isn't made so, and its structure may differ.", "known_errors": "Such a form is almost never the stable one, and many sites have none. Of about 2,100, 99% lay over the mean of the two neighbouring charges in HSE06, and a neutral H atom by 1.7 to 3.2 eV. In eight small radicals in r²SCAN, each element's largest principal values were on average within 3% of those of PySCF with all electrons. In another, whose spin lies in a p orbital of O, r²SCAN's isotropic part there was 50% too large, and HSE06's 4%. At a Zn with spin in its d shell, the core's term that is left out can exceed the isotropic coupling. In six defects' cells in r²SCAN, four k-points moved the largest isotropic coupling by at most 3%, though in three the gap closed, so a larger cell, which wasn't tried, might not hold the electron so. LAK's and HSE06's values are at r²SCAN's structure, and would differ at their own. No second code has repeated a film.", "lab_check": "Against the largest principal values at ten nuclei, of interstitial Zn in ZnSe, H in CaF₂, muonium in MgO and the radicals ZnH, GaO and InO, HSE06's median miss was 5%, with eight within 30%, which passes our bars of 15% and three quarters. r²SCAN's was 5%, and LAK's 6%. But the only Ga and In among them, in GaO and InO, were 46 and 68% too small in HSE06, 30 and 44% in r²SCAN, and 10 and 12% in LAK. We found no measured coupling of a vacancy, or in a film.", "series": "Hyperfine couplings: single H atoms in oxygen vacancies in amorphous Ga–Zn oxide (Ga:Zn = 2:1)", "cell": {"name": "cell 4, site 160", "atoms_with_no_defect": "Ga48 Zn24 O96", "side_Å": 12.8, "film's_density_g/cm³": 5.08}, "charge": "0", "hydrogen_is": "H on metal", "metals_about_the_vacant_site_in_the_perfect_film": "Ga2Zn", "atoms_within_4_Å_of_the_defect_or_described_below,_by_their_numbers_in_this_cell,_xyz_in_Å": "the vacant site: 0.06 -0.06 1.14; H 167: 0.00 0.00 0.00; Ga 5: 0.31 1.50 -0.19; Ga 38: 0.94 -0.92 2.51; Zn 52: -2.28 -0.46 1.37; O 90: -0.34 -1.74 -2.09; O 142: -0.11 2.70 1.20; O 158: 2.16 1.70 -0.53; O 157: 0.32 -2.64 2.26; O 110: 2.73 -0.73 1.93; O 149: -0.45 2.37 -1.61; O 101: -1.86 -0.85 3.18; O 122: -2.56 1.27 0.56; Ga 33: -1.33 -2.69 -0.95; O 79: -2.33 -2.11 0.46; O 97: 0.89 -0.81 4.38; Ga 29: 0.06 1.47 -3.11; O 161: 1.58 0.38 -3.13; Ga 26: 2.94 0.66 -1.87; Ga 23: -1.98 2.84 1.37; Ga 15: 1.20 3.02 2.55; O 127: 0.69 2.09 4.01; Zn 53: -1.39 -2.77 3.19; Zn 64: 3.43 -1.59 0.28; Ga 28: 0.91 -3.84 1.06; O 115: 2.92 2.53 2.19; Ga 3: 4.28 -0.86 2.89; Ga 35: 0.29 -1.90 5.86", "about_this_form": ["A wider search in r²SCAN has since found a lower form at this site and charge.", "In r²SCAN this form's highest filled level lies over the conduction edge or within 0.3 eV of it, so in a larger cell the band may take its electrons."], "electrons": "one more than O²⁻, OH⁻, H⁻ and H₂ need", "spin's_spread": {"r²SCAN": 0.024, "LAK": 0.024, "HSE06": 0.02}, "atom_with_the_most_spin_in_its_sphere": {"r²SCAN": "Ga 38", "LAK": "Ga 38", "HSE06": "Ga 38"}, "nuclei,_which_are_any_H_and_the_atoms_with_the_most_spin_or_contact_density": [{"nucleus": "¹H of atom 167", "neighbours_(and_how_many_O_each_metal_has)": "Ga at 1.54 Å (3 O); nearest O at 2.74 and 2.80 Å", "spin_in_s,_p_and_d": {"r²SCAN": "0.012 0.001 0.000", "LAK": "0.013 0.001 0.000", "HSE06": "0.010 0.001 0.000"}, "isotropic_coupling_MHz": {"r²SCAN": 49.4, "LAK": 52.1, "HSE06": 39.3}, "principal_values_MHz": {"r²SCAN": [44.2, 45.6, 58.4], "LAK": [46.9, 48.3, 61.2], "HSE06": [33.6, 35.1, 49.3]}}, {"nucleus": "⁶⁹Ga of atom 38", "neighbours": "O at 1.85, 1.88 and 1.89 Å; nearest metal Ga at 3.04 Å", "from_the_defect_Å": 1.84, "in_the_perfect_film": "O at 1.83, 1.84, 1.85 and 1.87 Å; nearest metal Zn at 3.08 Å", "moved_from_there_Å": 0.12, "spin_in_s,_p_and_d": {"r²SCAN": "0.186 0.115 0.001", "LAK": "0.193 0.116 -0.001", "HSE06": "0.196 0.119 0.005"}, "isotropic_coupling_MHz": {"r²SCAN": 3691, "LAK": 3894, "HSE06": 3865}, "principal_values_MHz": {"r²SCAN": [3621, 3622, 3832], "LAK": [3818, 3818, 4047], "HSE06": [3790, 3791, 4014]}}, {"nucleus": "¹⁷O of atom 110", "neighbours_(and_how_many_O_each_metal_has)": "Ga at 1.82 Å (4 O), Ga at 1.89 Å (3 O), Zn at 1.99 Å (4 O)", "from_the_defect_Å": 2.87, "in_the_perfect_film": "Ga at 1.82 Å (4 O), Ga at 1.85 Å (4 O), Zn at 2.01 Å (4 O)", "moved_from_there_Å": 0.02, "spin_in_s,_p_and_d": {"r²SCAN": "0.013 0.035 0.000", "LAK": "0.013 0.040 0.000", "HSE06": "0.014 0.035 0.000"}, "isotropic_coupling_MHz": {"r²SCAN": -126, "LAK": -126, "HSE06": -129}, "principal_values_MHz": {"r²SCAN": [-118, -118, -140], "LAK": [-118, -119, -141], "HSE06": [-121, -121, -144]}}, {"nucleus": "¹⁷O of atom 157", "neighbours_(and_how_many_O_each_metal_has)": "Ga at 1.79 Å (4 O), Ga at 1.85 Å (3 O), Zn at 1.95 Å (4 O)", "from_the_defect_Å": 2.83, "in_the_perfect_film": "Ga at 1.79 Å (4 O), Ga at 1.83 Å (4 O), Zn at 1.96 Å (4 O)", "moved_from_there_Å": 0.08, "spin_in_s,_p_and_d": {"r²SCAN": "0.007 0.037 0.000", "LAK": "0.007 0.040 0.000", "HSE06": "0.008 0.038 0.000"}, "isotropic_coupling_MHz": {"r²SCAN": -67.6, "LAK": -67.8, "HSE06": -70.0}, "principal_values_MHz": {"r²SCAN": [-59.7, -59.8, -83.4], "LAK": [-59.8, -60.1, -83.5], "HSE06": [-61.6, -61.8, -86.5]}}, {"nucleus": "⁶⁹Ga of atom 5", "neighbours": "O at 1.83, 1.88 and 1.90 Å; H at 1.54 Å; nearest metal Ga at 2.94 Å", "from_the_defect_Å": 1.54, "in_the_perfect_film": "O at 1.79, 1.82, 1.89 and 1.90 Å; nearest metal Ga at 3.06 Å", "moved_from_there_Å": 0.29, "spin_in_s,_p_and_d": {"r²SCAN": "0.008 0.011 0.003", "LAK": "0.009 0.012 0.004", "HSE06": "0.008 0.011 0.003"}, "isotropic_coupling_MHz": {"r²SCAN": 161, "LAK": 178, "HSE06": 168}, "principal_values_MHz": {"r²SCAN": [152, 153, 178], "LAK": [168, 169, 197], "HSE06": [159, 160, 185]}}, {"nucleus": "⁶⁹Ga of atom 3", "neighbours": "O at 1.82, 1.82, 1.89 and 2.02 Å; nearest metal Zn at 2.84 Å", "from_the_defect_Å": 4.64, "in_the_perfect_film": "O at 1.82, 1.82, 1.88 and 1.99 Å; nearest metal Zn at 2.83 Å", "moved_from_there_Å": 0.04, "spin_in_s,_p_and_d": {"r²SCAN": "0.010 0.004 0.000", "LAK": "0.010 0.005 0.000", "HSE06": "0.009 0.005 0.000"}, "isotropic_coupling_MHz": {"r²SCAN": 207, "LAK": 194, "HSE06": 180}, "principal_values_MHz": {"r²SCAN": [203, 204, 213], "LAK": [190, 190, 201], "HSE06": [176, 177, 187]}}, {"nucleus": "⁶⁹Ga of atom 35", "neighbours": "O at 1.85, 1.93, 1.93, 1.98 and 2.10 Å; nearest metal Ga at 2.83 Å", "from_the_defect_Å": 5.07, "in_the_perfect_film": "O at 1.83, 1.92, 1.95, 1.95 and 2.19 Å; nearest metal Ga at 2.86 Å", "moved_from_there_Å": 0.13, "spin_in_s,_p_and_d": {"r²SCAN": "0.007 0.002 0.001", "LAK": "0.006 0.002 0.001", "HSE06": "0.006 0.003 0.001"}, "isotropic_coupling_MHz": {"r²SCAN": 140, "LAK": 120, "HSE06": 116}, "principal_values_MHz": {"r²SCAN": [138, 138, 144], "LAK": [118, 118, 124], "HSE06": [113, 114, 120]}}], "ESR_pattern's_standard_deviation_mT": {"whole": {"r²SCAN": 148.0, "LAK": 156.1, "HSE06": 154.8}, "without_the_nucleus_that_adds_most": {"r²SCAN": 12.5, "LAK": 12.0, "HSE06": 11.3}}, "run_times": ["r²SCAN single point with spin, and hyperfine couplings, in VASP (168 atoms): 1,301 s on 16 vCPUs (Intel Xeon).", "LAK single point with spin, and hyperfine couplings, in VASP (168 atoms): 1,970 s on 16 vCPUs (AMD EPYC).", "HSE06 single point with spin, and hyperfine couplings, in VASP (168 atoms): 2,381 s on 32 vCPUs (Intel Xeon)."]}